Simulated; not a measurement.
{"formula": "K3CdB5O10", "space_group": "P2_1/c", "property": "relaxed structure and ground state", "method": {"name": "optB88-vdW", "program": "VASP 6.6.1", "in_general": "The crystal is relaxed with density functional theory in VASP, a plane-wave PAW code, using optB88-vdW, a nonlocal van der Waals functional, with spin. DFT starts from a learned potential's guess (PET-MAD or PET-OMat) where that lies near the starting structure, and from the starting structure too where the guess goes far. A few collinear magnetic orders are tried wherever a moment survives, and the relaxation keeps the starting symmetry unless such an order lowers it. All this is at 0 K, for perfectly ordered crystals, without zero-point energy, spin–orbit coupling or a Hubbard U. VASP gives the energies, forces and stresses, and our own optimiser moves the atoms and the cell, with the stress corrected for the finite cutoff."}, "structure": {"cell": {"a": 7.519, "b": 18.801, "c": 8.39, "beta": 120.28}, "sites": [["K", "4e", 0.1029, 0.0769, 0.134], ["K", "4e", 0.1286, 0.0636, 0.6963], ["K", "4e", 0.3102, 0.7476, 0.0762], ["Cd", "4e", 0.4138, 0.5884, 0.3646], ["B", "4e", 0.0209, 0.1861, 0.3439], ["B", "4e", 0.2704, 0.2167, -0.0133], ["B", "4e", 0.356, 0.5718, 0.9855], ["B", "4e", 0.3753, 0.5655, 0.7008], ["B", "4e", 0.3974, 0.1547, 0.5509], ["O", "4e", 0.0645, 0.2406, 0.8814], ["O", "4e", 0.1649, 0.6671, 0.2917], ["O", "4e", 0.1757, 0.1371, 0.4473], ["O", "4e", 0.2748, 0.5452, 0.0833], ["O", "4e", 0.2784, 0.5464, 0.8023], ["O", "4e", 0.324, 0.5281, 0.545], ["O", "4e", 0.2998, 0.1461, 0.002], ["O", "4e", 0.4269, 0.2329, 0.565], ["O", "4e", 0.5044, 0.6247, 0.0503], ["O", "4e", 0.5091, 0.6228, 0.7611]], "relaxed_in": "optB88-vdW", "starting_structure": "a measured one from the Crystallography Open Database", "before_relaxation": {"space_group": "P2_1/c", "cell": {"a": 7.671, "b": 19.177, "c": 8.287, "beta": 120.98}, "sites": [["K", "4e", 0.1346, 0.0781, 0.1411], ["K", "4e", 0.1557, 0.0655, 0.7015], ["K", "4e", 0.2741, 0.7474, 0.0544], ["Cd", "4e", 0.3726, 0.5973, 0.3479], ["B", "4e", 0.0626, 0.1896, 0.3656], ["B", "4e", 0.309, 0.2165, 0.0004], ["B", "4e", 0.3367, 0.5742, 0.9767], ["B", "4e", 0.3502, 0.5694, 0.6865], ["B", "4e", 0.4313, 0.1584, 0.5632], ["O", "4e", 0.108, 0.2398, 0.8995], ["O", "4e", 0.1278, 0.6717, 0.2573], ["O", "4e", 0.213, 0.1415, 0.4584], ["O", "4e", 0.2631, 0.5475, 0.0768], ["O", "4e", 0.2666, 0.5473, 0.794], ["O", "4e", 0.2968, 0.5353, 0.5273], ["O", "4e", 0.3392, 0.1478, 0.0156], ["O", "4e", 0.4624, 0.2343, 0.5782], ["O", "4e", 0.4744, 0.6282, 0.0375], ["O", "4e", 0.4754, 0.6268, 0.7457]]}}, "values": {"volume_Å3_per_atom": 13.48, "density_g_per_cm3": 2.88, "formation_energy_eV_per_atom": -2.427, "band_gap_eV": 3.88, "least_direct_gap_eV": 3.93, "magnetic_order": "none"}, "measured": ["Measured at an unlisted temperature: a = 7.671 Å, b = 19.177 Å, c = 8.287 Å and β = 120.98° (Yu et al., Journal of Solid State Chemistry, 2011; COD 1563216). The relaxed volume is 2.0% smaller. In the measured cell, the relaxed fractional coordinates put the farthest atom 0.32 Å from its measured place."], "notes_on_the_results": {"notes": ["Relaxed K₃CdB₅O₁₀: space group P2_1/c, 76 atoms in the primitive cell, 13.48 Å³ per atom, 2.88 g/cm³", "Neighbours: K1 and K3 have 8 O (7 at 2.60 to 3.02 and 1 at 3.37 to 3.43 Å) [more O from 3.66 Å]. K2 has 7 O at 2.67 to 3.08 Å [1 more O at 3.62 Å]. Cd has 5 O (4 at 2.15 to 2.25 and 1 at 2.78 Å) [2 more O at 3.10 to 3.11 Å]. B1, B2, B3 and B4 have 3 O at 1.33 to 1.42 Å. B5 has 4 O (2 at 1.48 and 2 at 1.49 Å). O1 has 2 B at 1.41 Å (120° apart) and 2 K at 3.02 and 3.43 Å. O2 has 1 B at 1.33 Å, 1 Cd at 2.22 Å (B–O–Cd 142°) and 3 K (1 at 2.61, 1 at 2.93 and 1 at 2.96 Å). O3, O8, O9 and O10 have 2 B at 1.38 to 1.49 Å (124 to 126° apart) and 2 K at 2.65 to 2.94 Å. O4 and O7 have 1 B at 1.34 Å, 1 Cd at 2.15 to 2.20 Å (B–O–Cd 114 to 128°) and 2 K at 2.60 to 2.77 Å. O5 has 2 B at 1.42 Å (121° apart) and 3 K (1 at 2.69, 1 at 3.08 and 1 at 3.37 Å). O6 has 1 B at 1.36 Å, 2 Cd at 2.25 and 2.78 Å and 3 K (1 at 2.91, 1 at 2.92 and 1 at 3.06 Å). The shortest K–B distance is 2.96 Å, Cd–B 3.00 Å, K–Cd 3.42 Å, K–K 3.51 Å and Cd–Cd 3.86 Å.", "Formation energy: −2.427 eV per atom, from bcc K (space group Im-3m), hcp Cd (space group P6_3/mmc), α-rhombohedral B (space group R-3m) and O₂ molecules.", "Magnetism: no moments survive from a start with parallel spins.", "Band gap (optB88-vdW): 3.88 eV, indirect, from a point near k = (0.33, 0, −0.33) to Γ. The least direct gap is 3.93 eV, at Γ. Here k is in the reciprocal axes of the conventional cell."]}, "run_times": {"this_calculation": ["The learned potential PET-MAD, first guess at the structure, which DFT may not use (76 atoms): 24 s on 4 vCPUs (Intel Xeon).", "VASP, optB88-vdW single point, 2 runs (76 atoms): 23 min (9 k-points, spin-polarised, light settings) and 34 min (24 k-points) on 32 vCPUs.", "The learned potential PET-OMat, finite-difference Hessian to precondition DFT's relaxation (76 atoms): 21 s on 4 vCPUs (Intel Xeon).", "VASP, optB88-vdW relaxation (76 atoms, 9 k-points, 9 steps): 74 min on 32 vCPUs (AMD EPYC).", "VASP, optB88-vdW single point with band energies (76 atoms, 10 k-points, bands at 58 k-points): 44 min on 32 vCPUs (AMD EPYC).", "Together these used 93 vCPU-hours."]}}